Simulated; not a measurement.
{"formula": "Ge8Te7Se", "space_group": "R3m", "property": "self-trapping of a carrier as a small polaron", "of": {"carrier": "hole"}, "method": {"name": "r²SCAN+rVV10 supercell at one k-point, searched from several distortions in PBEsol, with the carrier's self-interaction avoided by taking its energy from an orbital of the distorted, neutral cell and its forces from a run with a twentieth of it", "program": "VASP 6.6.1, with our DFT code for the permittivities", "known_error": "In 34 cases in oxides and halides, of which only three were free holes, it agreed with measurement on whether a carrier traps itself."}, "notes": ["Only a few of the crystal's bonds and sites were distorted, so a trap elsewhere isn't ruled out.", "The values leave out spin–orbit coupling."], "caution": "The crystal's structure or ground state is in some doubt; see the notes after the results.", "structure": {"cell": {"a": 8.284, "c": 21.624}, "sites": [["Ge", "3a", 0, 0, 0], ["Ge", "3a", 0, 0, 0.4993], ["Ge", "9b", 0.1585, 0.8415, 0.8318], ["Ge", "9b", 0.1654, 0.8346, 0.334], ["Te", "3a", 0, 0, 0.2663], ["Te", "9b", 0.1665, 0.8335, 0.0991], ["Te", "9b", 0.1666, 0.8334, 0.5991], ["Se", "3a", 0, 0, 0.7716]], "relaxed_in": "r²SCAN+rVV10", "starting_structure": "an ordered model of a disordered alloy, made by putting other elements into a structure from the Materials Project or the Crystallography Open Database and relaxing it with the learned potential PET-OMat"}, "values": {"trapping_energy_eV": 0.0}, "ground_state": {"method": "r²SCAN+rVV10", "program": "our DFT code", "energy_above_hull_meV_per_atom": 37, "magnetic_order": "none"}, "notes_on_the_results": {"notes": ["The supercell has 64 atoms, and its images lie 12.0 Å apart. In that cell, at one mean-value k-point, away from Γ, VASP relaxed six starting distortions with PBEsol, in which none bound the hole, and then the likeliest of them with r²SCAN+rVV10. In r²SCAN+rVV10, at that k-point, the undistorted cell's highest filled orbital is 57% on Te, 36% on Ge and 6% on Se, counting only what lies within spheres about the atoms.", "No self-trapped hole was found. From the likeliest starting structure it spread too far to count as localised in both functionals, even when the forces that it exerts on the atoms were artificially increased. So the trapping energy is given as 0. A large polaron, wider than the cell, isn't ruled out.", "A starting distortion around a single atom was calculated for Te, Ge and Se. A lower state may have been missed, since the starting structures covered two of the three sites of Te and one of the four sites of Ge.", "The remaining notes are on the crystal's structure and ground state.", "In r²SCAN+rVV10, a gap as narrow as this crystal's is often half the real one, or less."]}, "run_times": {"this_property": ["Our DFT code, r²SCAN single point (16 atoms, 3×3×3 k-mesh): 13 s on 4 vCPUs (Intel Xeon 6975P-C).", "Our DFT code, r²SCAN single point (16 atoms, 98 k-points): 8 s on 16 vCPUs (AMD EPYC).", "Our DFT code, r²SCAN single point with band energies (16 atoms, 4×4×4 k-mesh, bands at 51 k-points): 17 s on 16 vCPUs (AMD EPYC).", "Our DFT code, r²SCAN single point with band energies, 3 runs (16 atoms, 4×4×4 k-mesh): from 40 s (bands at 22 k-points) to 55 s (bands at 25 k-points) on 4 vCPUs (Intel Xeon), summing to 2.3 min.", "Our DFT code, r²SCAN DFPT permittivity and Born charges with their ground state (16 atoms, 25 k-points): 45 min on 4 vCPUs (Intel Xeon Platinum 8488C).", "Our DFT code, r²SCAN DFPT Γ-point phonons with their ground state (16 atoms, 25 k-points): 39 min on 16 vCPUs (Intel Xeon)."]}}